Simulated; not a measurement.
{"formula": "KSb", "space_group": "P2_1/c", "property": "point defect", "of": {"defect": "Sn on Sb's site", "site": ["Sb", "4e", 0.3175, 0.1677, 0.6217]}, "method": {"name": "HSE06 supercell at one k-point, with the atoms held where r²SCAN+rVV10 left them after a search in PBEsol, and corrected for its size", "program": "VASP 6.6.1, with our DFT code for the band gap and the permittivities, and pydefect 0.10.1 for the correction"}, "notes": ["Only the nearest neighbours are listed, so longer bonds may be left out.", "The remaining notes are on the crystal's structure and ground state.", "Without spin–orbit coupling, a narrow gap in r²SCAN+rVV10 of a compound of Sb, Te, Hg or Tl can be too wide as well as too narrow."], "caution": "Some of these results are doubtful; see the notes after them.", "structure": {"cell": {"a": 7.149, "b": 6.932, "c": 13.352, "beta": 115.02}, "sites": [["K", "4e", 0.2205, 0.0992, 0.3313], ["K", "4e", 0.2403, 0.6675, 0.5325], ["Sb", "4e", 0.3175, 0.1677, 0.6217], ["Sb", "4e", 0.3207, 0.5995, 0.2869]], "relaxed_in": "r²SCAN+rVV10", "starting_structure": "a measured one from the Crystallography Open Database"}, "values": {"host_band_gap_eV": 1.23, "stable_charges": [0, -1], "transition_levels": [{"charges": "0/-1", "above_valence_band_eV": 0.8, "below_conduction_band_eV": 0.43}]}, "ground_state": {"method": "r²SCAN+rVV10", "program": "our DFT code", "energy_above_hull_meV_per_atom": 0, "magnetic_order": "none"}, "notes_on_the_results": {"notes": ["Charges from +1 to −1 were calculated, in a supercell of 48 atoms whose images lie 10.0 Å apart. There, at one mean-value k-point, away from Γ, VASP relaxed nine defect structures with PBEsol, and then, with r²SCAN+rVV10, the best at each charge that the defect held. A relaxation stops, often at its first step in the second functional, once it is predicted to gain under 4 meV more in the first or 8 meV in the second, and that gain is counted. One that runs out of steps may have up to 50 meV left. The size correction (after Kumagai and Oba) uses a static permittivity of 8.4 to 12.5 by axis. Of two sites it is on the one that is lowest at a charge of −1, by 0.08 eV in PBEsol. Its other charges were started only there, and on another site its levels may differ.", "VASP then ran HSE06 on three of the defect's structures and on the perfect cell, with the atoms held. Those are the states that were stable in r²SCAN or might become so, and the hybrid hasn't tested any other charge. The valence-band top is the perfect cell's highest level, moved by r²SCAN's step from its k-point to the true top, and the gap of 1.2 eV is HSE06's by our DFT code. These values leave out spin–orbit coupling, which narrows the ground state's gap by 0.03 eV.", "As the Fermi level rises through the gap, the defect's charge goes from 0 to −1. (0/−1) lies 0.80 eV above the valence-band top and 0.43 eV below the conduction-band bottom. No positive state was found to be stable in the gap (though the crossing (+1/0) lies only 0.02 eV inside the valence band).", "Counting from the valence-band top, the study from r²SCAN+rVV10's energies, in the same gap, has (+1/0) at 0.01 eV; (0/−1) at 0.74 eV.", "At a charge of −1, it has 2 Sb at 2.88 to 2.91 Å, where Sb had 2 Sb at 2.86 Å. At a charge of 0, with one unpaired electron and 55% of the atoms' spin on one Sn, it has 2 Sb at 2.88 Å, where Sb had 2 Sb at 2.86 Å.", "The remaining notes are on the crystal's structure and ground state.", "Learned potentials relaxed some other structures of this formula and put them higher, and DFT didn't calculate them, so one may still be lower."], "on_the_method": {"known_error": "Only two deep acceptors' levels were checked, which were 0.06 and 0.13 eV deeper than measured."}}, "run_times": {"this_property": ["Our DFT code, r²SCAN single point (16 atoms, 18 k-points): 23 s on 4 vCPUs (Intel Xeon).", "Our DFT code, r²SCAN single point (16 atoms, 72 k-points): 11 s on 16 vCPUs (AMD EPYC).", "Our DFT code, r²SCAN single point with band energies, 3 runs (16 atoms, 48 k-points): from 7 s (bands at 33 k-points) to 18 s (bands at 91 k-points) on 16 vCPUs (AMD EPYC), summing to 34 s.", "Our DFT code, HSE06 single point with band energies (16 atoms, 24 k-points, bands at 4 k-points): 3.6 min on 32 vCPUs (AMD EPYC).", "Our DFT code, r²SCAN single point with band energies (16 atoms, 36 k-points, bands at 4 k-points): 18 s on 4 vCPUs (AMD EPYC).", "Our DFT code, r²SCAN DFPT Γ-point phonons, permittivity and Born charges with their ground state (16 atoms, 48 k-points, further k-points of its own for the field's response): 3.0 min on 16 vCPUs (AMD EPYC).", "pydefect, finite-size charge corrections, 11 runs: 2 to 4 s each on 4 vCPUs (AMD EPYC), summing to 29 s.", "Its runs, timed or not, include those on the perfect crystal, and the semilocal search for the defect's structures."]}}